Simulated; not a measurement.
{"formula": "Ta3Te4Se2", "space_group": "P3m1", "property": "band gap", "method": {"name": "HSE06, without phonons or spin–orbit coupling", "program": "dft", "known_error": "In our tests HSE06 left no gap in two magnets that are measured to have one of about 1 eV or more."}, "notes": ["The calculation keeps the crystal's symmetry, so it could miss a gap that needs orbitals or charges to order, or atoms to pair.", "Spin–orbit coupling, which is left out, can open a gap in a partly filled 4d or 5d shell.", "An atomic sphere holds only a third to three quarters of a 4d or 5d ion's spin.", "The remaining notes are on the crystal's structure and ground state.", "The magnetic orders were compared without spin–orbit coupling, which is strong on Ta, and can change which is lowest.", "r²SCAN+rVV10 can give a metal moments that are too large, or that the real one lacks, and can choose the wrong order."], "caution": "The crystal's structure or ground state is in some doubt; see the notes after the results.", "values": {"band_gap_eV": 0.0, "sizes_of_the_largest_moments_within_atomic_spheres_μB": {"Ta": 0.44}}, "structure": {"cell": {"a": 3.599, "c": 21.289}, "sites": [["Ta", "1a", 0, 0, 0], ["Ta", "1a", 0, 0, 0.3472], ["Ta", "1b", "1/3", "2/3", 0.6654], ["Te", "1a", 0, 0, 0.5784], ["Te", "1a", 0, 0, 0.7524], ["Te", "1b", "1/3", "2/3", 0.0871], ["Te", "1b", "1/3", "2/3", 0.9131], ["Se", "1b", "1/3", "2/3", 0.271], ["Se", "1b", "1/3", "2/3", 0.4234]], "relaxed_in": "r²SCAN+rVV10", "starting_structure": "a calculated one from the Alexandria database"}, "ground_state": {"method": "r²SCAN+rVV10", "program": "dft", "energy_above_hull_meV_per_atom": 50, "band_gap_eV": 0.0, "band_gap_with_spin_orbit_eV": 0.0, "magnetic_order": "antiferromagnetic", "kind_of_order_is_decided_in_this_method": false}, "notes_on_the_results": {"notes": ["The remaining notes are on the crystal's structure and ground state.", "Another structure of this formula, one from our own calculations in space group Cm, lies 50 meV per atom below the crystal.", "The magnetic order is undecided, since the lowest states are too close to rank with confidence.", "Spin–orbit coupling takes the ground state's density of states at the Fermi level from 0.41 to 0.70 per eV per atom. So large a change may come from a sharp peak, and is then unreliable."]}, "run_times": {"this_property": ["HSE06 single point with band energies, 2 runs (18 atoms, 64 k-points, bands at 7 k-points, spin-polarised): 3.8 to 6.0 min each on 32 vCPUs.", "PBEsol+U single point, 4 runs (18 atoms, 16 k-points, spin-polarised): 7 to 17 s each on 4 vCPUs (AMD EPYC), summing to 48 s.", "PBEsol+U search for the lowest filling of the orbitals (18 atoms, 16 k-points, spin-polarised, light settings): 2.3 min on 4 vCPUs (AMD EPYC).", "Together these used 5.4 vCPU-hours."]}}